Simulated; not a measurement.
{"formula": "Tl2CdBr2F2", "space_group": "I4/mmm", "property": "electric field gradients and quadrupole couplings", "method": {"name": "r²SCAN+rVV10", "program": "dft", "known_error": "In our tests on 74 crystals, 83 quadrupole couplings of various elements lay typically 10% from the measured ones, and within 25% four times in five, though small ones can be far off."}, "notes": ["The gradients are for atoms at rest. Vzz is the tensor's principal value of largest size. A coupling is the size of eQVzz/h, for the isotope's tabulated quadrupole moment Q (Stone, IAEA, INDC(NDS)-0833, 2021).", "Spin–orbit coupling is left out, which can move the gradients at and beside Tl. In our tests it moved some heavy elements' by next to nothing, and Bi's in Bi₂Se₃ by over half.", "We haven't compared a gradient at Tl with measurement, so the known error doesn't cover it.", "The remaining notes are on the crystal's structure and ground state.", "Without spin–orbit coupling, the gap in r²SCAN+rVV10 of a halide of Tl or Pb is typically about 10% too narrow.", "With spin–orbit coupling a gap in r²SCAN+rVV10 is usually too narrow, so it needn't be nearer the real one than the gap without."], "values": {"sites": {"Tl": {"Vzz_1e21_V_per_m2": 5.92, "asymmetry": 0.0}, "Cd": {"Vzz_1e21_V_per_m2": -1.75, "asymmetry": 0.0}, "Br": {"Vzz_1e21_V_per_m2": 13.6, "asymmetry": 0.0, "Vzz_axis": "along c (towards a neighbouring Cd)", "isotope": "79Br", "quadrupole_coupling_size_MHz": 102, "highest_NQR_line_MHz": 50.8}, "F": {"Vzz_1e21_V_per_m2": 7.48, "asymmetry": 0.18}}}, "structure": {"cell": {"a": 4.557, "c": 16.041}, "sites": [["Tl", "4e", 0, 0, 0.3788], ["Cd", "2a", 0, 0, 0], ["Br", "4e", 0, 0, 0.1687], ["F", "4c", 0, 0.5, 0]], "relaxed_in": "r²SCAN+rVV10", "starting_structure": "a calculated one from the Alexandria database"}, "ground_state": {"method": "r²SCAN+rVV10", "program": "dft", "energy_above_hull_meV_per_atom": 22, "magnetic_order": "none"}, "notes_on_the_results": {"notes": ["By Löwdin's projections, Br's p orbital along the axis of Vzz holds 1.77 electrons, and the two across it 1.82 each on average. These counts move charge from anions to cations, so they compare only between sites with like neighbours, and to about 0.03 electron. In our tests an imbalance of under 0.2 electron followed the gradient poorly."]}, "run_times": {"this_property": ["r²SCAN+rVV10 single point with electric field gradients (7 atoms, 243 k-points): 17 s on 4 vCPUs (Intel Xeon).", "r²SCAN+rVV10 single point (7 atoms, 243 k-points): 16 s on 4 vCPUs (Intel Xeon).", "Together these used 2.2 vCPU-minutes."]}}